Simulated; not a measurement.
{"formula": "La4InSbS9", "space_group": "P4_12_12", "property": "a calculation that gave no result", "of": "relaxed structure and ground state", "method": {"name": "PBEsol", "program": "VASP 6.6.1", "in_general": "The crystal is relaxed with density functional theory in VASP, a plane-wave PAW code, using PBEsol, a GGA functional, with spin. DFT starts from a learned potential's guess (PET-MAD or PET-OMat) where that lies near the starting structure, and from the starting structure too where the guess goes far. A few collinear magnetic orders are tried wherever a moment survives, and the relaxation keeps the starting symmetry unless such an order lowers it. All this is at 0 K, for perfectly ordered crystals, without zero-point energy, spin–orbit coupling, a Hubbard U or long-range dispersion forces. VASP gives the energies, forces and stresses, and our own optimiser moves the atoms and the cell, with the stress corrected for the finite cutoff."}, "notes": ["Its times may leave out other runs that it had begun."], "structure": {"relaxed_in": null, "starting_structure": "a measured one from the Crystallography Open Database", "before_relaxation": {"space_group": "P4_12_12", "cell": {"a": 10.273, "c": 28.312}, "sites": [["La", "8b", 0.003, 0.2319, 0.1991], ["La", "8b", 0.0104, 0.3518, 0.0524], ["La", "8b", 0.0558, 0.729, 0.9082], ["La", "8b", 0.0597, 0.2759, 0.9116], ["In", "8b", 0.0129, 0.7966, 0.0472], ["Sb", "8b", 0.0072, 0.1386, 0.6942], ["S", "4a", 0.1834, 0.1834, 0], ["S", "4a", 0.8107, 0.8107, 0], ["S", "8b", 0.002, 0.6059, 0.0987], ["S", "8b", 0.0032, 0.4964, 0.7182], ["S", "8b", 0.0053, 0.986, 0.1022], ["S", "8b", 0.0075, 0.1763, 0.7883], ["S", "8b", 0.017, 0.8143, 0.8001], ["S", "8b", 0.1757, 0.7026, 0.6264], ["S", "8b", 0.1895, 0.2988, 0.1275], ["S", "8b", 0.194, 0.7945, 0.5035]]}}, "notes_on_the_results": {"notes": ["It was stopped before it finished."]}, "run_times": {"this_calculation": ["The learned potential PET-MAD, first guess at the structure, which DFT may not use (120 atoms): 14 s on 4 vCPUs (Intel Xeon).", "VASP, PBEsol single point (120 atoms, 4 k-points, spin-polarised, light settings): 2.2 h on 32 vCPUs (AMD EPYC).", "The learned potential PET-OMat, finite-difference Hessian to precondition DFT's relaxation (120 atoms): 35 s on 4 vCPUs (AMD EPYC).", "VASP, PBEsol relaxation, unfinished (120 atoms, 4 k-points): 5.0 h on 32 vCPUs (AMD EPYC).", "Together these used 232 vCPU-hours."]}}